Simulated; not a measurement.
{"formula": "La2PdO2", "space_group": "I4/mmm", "property": "effective masses", "method": {"name": "r²SCAN without spin–orbit coupling or phonons, as the bare bands' conductivity masses, averaged over each edge's carriers at 300 K", "program": "The DFT code and BoltzTraP2 26.3.1", "known_error": "In our tests against HSE06 with spin–orbit coupling, r²SCAN's mean masses were 8% off for the electrons of 12 semiconductors and 13% off for the holes of nine, which were mostly too light."}, "notes": ["A carrier's mass is the harmonic mean over directions.", "The distance to the next band is the least at one k-point, among the states within 0.1 eV of the edge.", "Values are capped at 50 mₑ. A heavier mass is only rough, and the interpolation's noise can make it far too light.", "Coordinates of k are in the reciprocal axes of the conventional cell."], "caution": "The crystal's structure or ground state is in some doubt; see the notes after the results.", "values": {"electron_mass_mₑ": 0.64, "electron_masses_by_direction_mₑ": {"in the ab plane": 0.44, "along c": 10}, "electron_density_of_states_mass_mₑ": 2.8, "effective_density_of_conduction_states_at_300_K_per_cm3": 1.2e+20, "conduction_bottom_at": "zone-boundary point k = (0.5, 0, 0.5)", "distance_to_the_next_conduction_band_eV": 0.0, "hole_mass_mₑ": 0.23, "hole_masses_by_direction_mₑ": {"in the ab plane": 0.15, "along c": "over 50"}, "hole_density_of_states_mass_mₑ": 0.97, "effective_density_of_valence_states_at_300_K_per_cm3": 2.4e+19, "valence_top_at": "zone-boundary point k = (0.5, 0.5, 0.5)", "distance_to_the_next_valence_band_eV": 1.17}, "structure": {"cell": {"a": 4, "c": 12.913}, "sites": [["La", "4e", 0, 0, 0.3471], ["Pd", "2a", 0, 0, 0], ["O", "4d", 0, 0.5, 0.25]], "relaxed_in": "r²SCAN", "starting_structure": "a calculated one from the Alexandria database"}, "ground_state": {"method": "r²SCAN", "program": "dft", "energy_above_hull_meV_per_atom": 89, "magnetic_order": "none"}, "notes_on_the_results": {"notes": ["Holes, whose edge lies at the zone-boundary point k = (0.5, 0.5, 0.5): 0.15 mₑ in the ab plane and 90 along c, with a harmonic mean of 0.23. Their density-of-states mass, with all bands and valleys, is 0.97 mₑ. At the edge's own wavevector, the next band lies 1.26 eV lower. Among the states within 0.1 eV of the edge, that vertical distance falls to about 1.17 eV.", "The remaining notes are on the crystal's structure and ground state.", "In our tests on compounds of Rh, Ir, Pd, Pt or Au with oxygen or a halogen, so narrow a gap in r²SCAN was typically 45 to 65% narrower than HSE06's, which may itself be too wide."]}, "run_times": {"this_property": ["r²SCAN single point with band energies, 6 runs (5 atoms, 243 k-points): from 7 s (bands at 60 k-points) to 14 s (bands at 320 k-points) on 4 vCPUs (AMD EPYC), summing to 63 s.", "BoltzTraP2, band interpolation and Boltzmann transport (5 atoms, 3 bands, 696 irreducible k-points): 37 s on 4 vCPUs (AMD EPYC).", "Together these used 6.7 vCPU-minutes."]}}